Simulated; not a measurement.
{"formula": "Rh2PtGa3", "space_group": "P-3m1", "property": "plasma frequency and Fermi velocity", "method": {"name": "r²SCAN", "program": "The DFT code and BoltzTraP2 26.3.1", "known_error": "In our tests on 28 metals, its plasma frequencies missed the measured ones by 13% in the median and were mostly too high, most of all in the magnets Fe and FeSn, at 1.7 and 2.6 times the measured."}, "notes": ["BoltzTraP2 interpolated the bands from 2234 irreducible k-points. The sums over the Fermi surface are at 300 K, without spin–orbit coupling. The plasma frequency is Drude's, unscreened. All electrons are taken to have one mean free path λ, which isn't calculated. Correlations that make electrons heavier are left out.", "These are the figures of the magnetic order that is given, and can change much with that order."], "caution": "The crystal's structure or ground state is in some doubt; see the notes after the results.", "structure": {"cell": {"a": 4.289, "c": 10.535}, "sites": [["Rh", "1a", 0, 0, 0], ["Rh", "1b", 0, 0, 0.5], ["Rh", "2d", "1/3", "2/3", 0.1645], ["Pt", "2d", "1/3", "2/3", 0.6689], ["Ga", "2c", 0, 0, 0.2462], ["Ga", "2d", "1/3", "2/3", 0.4169], ["Ga", "2d", "1/3", "2/3", 0.9203]], "relaxed_in": "r²SCAN", "starting_structure": "a calculated one from the Alexandria database"}, "values": {"plasma_frequency_eV": 5.05, "rms_fermi_velocity_1e5_m_per_s": 4.12, "resistivity_times_mean_free_path_1e-16_ohm_m2": 11.2, "lowest_plasma_frequency_eV": 4.82, "highest_plasma_frequency_eV": 5.16, "resistivity_times_mean_free_path_along_best_axis_1e-16_ohm_m2": 10.8, "resistivity_times_mean_free_path_along_worst_axis_1e-16_ohm_m2": 12.1, "spin_polarisation_of_current_percent": 6}, "ground_state": {"method": "r²SCAN", "program": "dft", "energy_above_hull_meV_per_atom": 101, "magnetic_order": "ferromagnetic", "kind_of_order_is_decided_in_this_method": false}, "notes_on_the_results": {"notes": ["The plasma frequency is 5.16 eV in the ab plane and 4.82 along c, with a root mean square of 5.05.", "The resistivity times λ is 10.8 × 10⁻¹⁶ Ω m² in the ab plane and 12.1 along c, with a harmonic mean of 11.2.", "The mean plasma frequency is 3.68 eV for the majority spin and 3.46 eV for the minority spin, which add in squares. In these sums the two spins have 0.22 and 0.58 states per eV and atom, with root-mean-square velocities of 5.72 and 3.32 × 10⁵ m/s. With one relaxation time, the current's spin polarisation is 6%, in favour of the majority spin.", "The remaining notes are on the crystal's structure and ground state.", "The magnetic order is undecided, since the lowest states are too close to rank with confidence. DFT often gives a metal weak moments that the real one lacks, so this one's may not be real."]}, "run_times": {"this_property": ["r²SCAN single point with band energies, 13 runs (12 atoms, 576 k-points, spin-polarised): from 34 s (bands at 119 k-points) to 1.9 min (bands at 320 k-points) on 16 vCPUs (Intel Xeon), summing to 14 min.", "BoltzTraP2, band interpolation and Boltzmann transport, 5 runs (12 atoms): from 17 s (14 bands, 68 irreducible k-points) to 65 s (16 bands, 2,234 irreducible k-points) on 4 vCPUs (AMD EPYC), summing to 2.8 min.", "Together these used 4.0 vCPU-hours."]}}